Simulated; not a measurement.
{"material": "amorphous SiO₂/largely crystalline HfO₂ with an oxide layer of 75% Sc and 25% Be", "family": "dipole layers between amorphous silica and largely crystalline hafnia", "design": {"dopant": "Be", "codopant": "Sc", "share": 75}, "added_cations_1e14_per_cm2": {"Be": 1.81, "Sc": 5.44}, "method": "Learned potentials made this structure. NEP89 quenched the two films, and PET-MAD relaxed them, and then, with every mass set to 25 u, melted the middle of the stack at 5000 K, held it at 3200 K for 4.5 ps, cooled it to 1400 K in 9 ps and then to 100 K, and relaxed it. r²SCAN at 500 eV (PAW, Γ point, dipole correction) then relaxed it for up to 12 steps, towards 0.12 eV/Å. Atoms tagged 0 stayed where the potentials put them, and those tagged 2 moved as one body. The undoped stacks' and crystalline oxides' values were calculated beforehand in the DFT code, with the same PAW files. A threshold shift is the vacuum step of a blank, which is the same stack with a layer of HfO₂, less this stack's.", "check_against_measurements": "This method missed its check: for six elements, differences between mean shifts were 0.32 V off, where 0.25 was allowed and predicting no change gives 0.44. That supports a large change's direction, and not its size. The other quantities are unchecked. No measured shift was compared for Be. Measured with Sc alone, in other stacks: −0.05 V for a whole film of its oxide, with fixed charge taken out (Adachi et al., ECS Transactions 11(4), 157, 2007).", "limits": "There is no silicon channel, gate metal or fixed charge, and the layer was put at the interface by hand. The potentials have no explicit long-range electrostatics. PET-MAD's energies favour large dipoles more than r²SCAN's do, so it probably exaggerates differences between layers. The slab's free faces can set its gap. The melt's height is fixed by an assumed volume for each oxide, which the added thickness mostly repeats.", "note": "This is one small glass. Its step scatters from glass to glass by 0.6 to 1.2 V, depending on the layer, so only the mean of many is a prediction. A state's shares are as the DFT code divides it among the atoms, and another division would give other shares.", "zero_of_the_shifts": "The blank only adds HfO₂ to HfO₂, which should shift nothing, yet its vacuum step lies 0.26 ± 0.05 V from that of the stack with no layer, for an unknown cause. So the zero of these shifts is unsure by about that much, and those from the blank were mostly more negative than the measured ones. This layer's mean shift is negative from the blank and positive from the stack with no layer, so the calculation doesn't show which way it moves a threshold.", "threshold_shift_of_all_cells_V": {"mean": -0.103, "standard_error": 0.061, "cells": 128, "mean_from_the_stack_with_no_layer": 0.162}, "r2SCAN": {"vacuum_step_hafnia_less_silica_eV": -2.166, "slab_gap_eV": 4.228, "highest_filled_state_shares": {"Si": 0.02, "O": 0.94, "Hf": 0.01, "Sc": 0.02, "Be": 0.01}, "lowest_empty_state_shares": {"Si": 0.0, "O": 0.4, "Hf": 0.36, "Sc": 0.23, "Be": 0.0}, "threshold_shift_V": 0.3, "largest_force_left_eV_per_angstrom": 0.038, "dopants": {"Be": {"effective_coordination_number": 3.25, "oxygen_bond_angstrom": 1.576, "share_of_its_oxygens_on_Si": 0.86, "share_of_its_oxygens_on_Hf": 0.14}, "Sc": {"effective_coordination_number": 4.67, "oxygen_bond_angstrom": 2.063, "share_of_its_oxygens_on_Si": 0.41, "share_of_its_oxygens_on_Hf": 0.66}}, "Si_O_Si_bridges": 41, "oxygens_on_one_Si": 14, "O_O_bonds": 0}, "structure_from_the_learned_potentials": {"cell_angstrom": [10.5, 10.5, 28.0], "elements": "Si O O O O Si O Si O O O O O O O O Si O O O O Si Si O Si Si Si Si O O O O O O O O O Si O O O Si Si O O O Si O Si Si Si Si O O Si O O O O O O O Si Si O O Si Si O Si O O O O O O O Hf O O O O O O Hf Hf Hf Hf Hf Hf Hf O O Hf Hf Hf Hf Hf Hf Hf Hf Hf Hf O O O O O Hf O O O Hf O O Hf O O O O O O O O O O O O O Hf O O Hf O O O O O Hf O O O O O O O Sc O O Be O O Sc Sc Sc Sc O O Be O O Sc O", "tags": "0000011001100101111111111000100010000001101111100111010010010100111111102211121211121211122221211111122122122111212211122212221222112222111221121111111111111111111", "positions_angstrom": [[9.438, 1.567, 7.176], [3.667, 6.087, 7.336], [10.252, 8.343, 5.556], [7.912, 2.169, 7.329], [0.241, 3.894, 8.458], [10.207, 9.144, 11.676], [5.589, 5.492, 15.558], [0.986, 3.529, 7.084], [6.335, 0.138, 7.091], [7.004, 4.988, 10.565], [4.302, 9.143, 12.548], [3.45, 8.221, 8.859], [4.907, 9.695, 5.199], [1.031, 1.969, 10.919], [9.073, 8.654, 8.055], [1.066, 4.241, 12.434], [1.918, 5.387, 11.611], [6.022, 0.295, 11.277], [3.33, 4.637, 11.247], [5.273, 0.934, 13.743], [1.101, 9.325, 12.412], [6.425, 6.482, 10.4], [4.261, 5.558, 14.546], [1.113, 5.668, 10.228], [10.294, 5.03, 9.531], [6.342, 1.71, 7.446], [2.511, 9.424, 8.269], [1.383, 8.343, 5.759], [9.118, 8.759, 12.922], [2.467, 2.821, 7.207], [5.47, 8.047, 7.139], [5.261, 2.635, 6.63], [4.646, 4.356, 13.497], [9.355, 0.16, 6.396], [1.267, 4.969, 6.41], [10.402, 2.577, 6.32], [9.43, 6.233, 8.796], [3.481, 10.419, 5.611], [10.253, 1.352, 8.57], [1.721, 10.315, 9.392], [5.34, 6.386, 9.218], [2.72, 5.62, 6.089], [4.018, 3.523, 12.204], [9.432, 4.306, 10.707], [5.9, 1.764, 9.02], [5.801, 6.93, 11.77], [1.295, 2.612, 12.423], [7.583, 8.795, 5.811], [6.082, 9.27, 6.276], [6.168, 1.78, 10.612], [5.551, 10.216, 12.735], [9.006, 7.675, 9.332], [2.229, 6.995, 5.326], [9.89, 10.49, 10.824], [9.071, 9.065, 6.467], [2.196, 9.582, 5.041], [0.447, 1.939, 13.623], [1.453, 8.596, 7.365], [3.56, 4.339, 5.423], [7.517, 7.597, 9.93], [3.37, 10.364, 7.251], [10.025, 7.991, 10.56], [4.518, 7.212, 8.148], [3.714, 2.834, 6.11], [7.643, 2.41, 10.87], [7.776, 4.011, 12.939], [9.091, 7.604, 14.181], [7.976, 3.939, 11.31], [2.903, 2.456, 12.707], [0.489, 0.806, 9.916], [5.145, 2.779, 11.362], [3.457, 1.497, 5.18], [0.309, 9.801, 20.933], [3.814, 2.027, 21.141], [10.493, 6.893, 14.272], [6.294, 2.912, 15.89], [5.662, 2.783, 19.14], [7.312, 0.555, 22.522], [2.01, 5.596, 19.176], [7.308, 9.801, 20.934], [5.638, 5.536, 19.011], [5.618, 7.991, 19.372], [0.456, 2.787, 17.212], [5.56, 6.962, 22.952], [7.338, 6.576, 18.872], [3.812, 0.554, 22.52], [9.303, 4.144, 17.599], [5.515, 9.316, 17.763], [2.268, 9.161, 17.402], [2.06, 8.392, 21.417], [9.061, 3.146, 21.437], [9.059, 4.52, 22.906], [2.062, 1.705, 22.957], [8.946, 9.334, 17.468], [5.561, 8.392, 21.417], [0.197, 1.342, 18.682], [2.124, 4.04, 17.786], [5.463, 4.021, 17.52], [7.333, 4.4, 14.801], [3.86, 6.58, 19.017], [3.748, 1.356, 18.834], [7.31, 5.812, 22.532], [3.81, 5.812, 22.531], [5.619, 9.426, 15.756], [9.06, 6.961, 22.952], [5.559, 9.766, 22.884], [9.175, 5.627, 19.013], [2.058, 4.52, 22.906], [5.562, 3.144, 21.438], [10.289, 0.293, 16.82], [0.496, 5.378, 17.182], [2.036, 2.77, 19.338], [0.31, 5.811, 22.53], [7.162, 7.83, 17.284], [3.809, 4.552, 20.952], [0.311, 0.555, 22.52], [4.539, 7.112, 14.031], [3.883, 7.902, 17.492], [5.46, 0.283, 19.194], [0.31, 4.553, 20.951], [5.56, 4.52, 22.906], [7.311, 4.554, 20.951], [2.064, 8.111, 19.267], [0.311, 2.03, 21.142], [9.063, 9.764, 22.885], [2.059, 6.961, 22.95], [3.775, 5.17, 17.528], [3.811, 7.275, 21.135], [0.31, 7.275, 21.134], [9.061, 8.391, 21.417], [3.844, 10.476, 17.305], [9.016, 8.095, 19.217], [2.062, 3.144, 21.437], [9.062, 1.704, 22.959], [7.31, 7.275, 21.134], [7.313, 2.03, 21.143], [3.705, 2.716, 17.35], [8.237, 0.758, 14.58], [0.353, 6.8, 18.924], [5.564, 1.704, 22.959], [2.062, 9.767, 22.886], [0.332, 8.04, 17.303], [8.982, 3.576, 15.612], [3.806, 9.8, 20.932], [2.775, 5.446, 15.155], [7.435, 4.917, 17.305], [6.346, 0.901, 15.353], [2.135, 8.507, 15.433], [6.719, 9.277, 13.455], [4.882, 7.666, 12.594], [8.597, 8.744, 15.278], [9.012, 2.779, 19.088], [1.273, 6.672, 15.668], [7.289, 1.097, 19.208], [9.901, 1.721, 15.217], [2.494, 8.447, 13.366], [7.251, 0.082, 17.357], [9.117, 0.181, 19.054], [8.141, 9.807, 13.973], [1.888, 0.29, 18.704], [7.888, 6.495, 14.346], [6.334, 7.758, 15.138], [2.275, 6.715, 12.455]]}, "structure_after_r2SCAN": {"cell_angstrom": [10.5, 10.5, 28.0], "elements": "Si O O O O Si O Si O O O O O O O O Si O O O O Si Si O Si Si Si Si O O O O O O O O O Si O O O Si Si O O O Si O Si Si Si Si O O Si O O O O O O O Si Si O O Si Si O Si O O O O O O O Hf O O O O O O Hf Hf Hf Hf Hf Hf Hf O O Hf Hf Hf Hf Hf Hf Hf Hf Hf Hf O O O O O Hf O O O Hf O O Hf O O O O O O O O O O O O O Hf O O Hf O O O O O Hf O O O O O O O Sc O O Be O O Sc Sc Sc Sc O O Be O O Sc O", "tags": "0000011001100101111111111000100010000001101111100111010010010100111111102211121211121211122221211111122122122111212211122212221222112222111221121111111111111111111", "positions_angstrom": [[9.438, 1.567, 7.176], [3.667, 6.087, 7.336], [10.252, 8.343, 5.556], [7.912, 2.169, 7.329], [0.241, 3.894, 8.458], [10.321, 9.186, 11.565], [5.666, 5.553, 15.385], [0.986, 3.529, 7.084], [6.335, 0.138, 7.091], [7.117, 4.948, 10.351], [4.471, 9.099, 12.269], [3.45, 8.221, 8.859], [4.907, 9.695, 5.199], [1.124, 2.035, 10.811], [9.073, 8.654, 8.055], [1.222, 4.279, 12.344], [2.042, 5.415, 11.485], [6.194, 0.3, 11.116], [3.452, 4.664, 11.106], [5.341, 0.89, 13.53], [1.216, 9.368, 12.288], [6.512, 6.44, 10.345], [4.328, 5.603, 14.389], [1.212, 5.706, 10.124], [10.357, 5.067, 9.496], [6.342, 1.71, 7.446], [2.511, 9.424, 8.269], [1.383, 8.343, 5.759], [9.218, 8.771, 12.759], [2.467, 2.821, 7.207], [5.47, 8.047, 7.139], [5.261, 2.635, 6.63], [4.752, 4.401, 13.366], [9.355, 0.16, 6.396], [1.267, 4.969, 6.41], [10.402, 2.577, 6.32], [9.43, 6.233, 8.796], [3.481, 10.419, 5.611], [10.253, 1.352, 8.57], [1.743, 10.327, 9.386], [5.373, 6.427, 9.22], [2.72, 5.62, 6.089], [4.151, 3.562, 12.071], [9.56, 4.365, 10.724], [5.868, 1.812, 8.984], [5.933, 6.746, 11.78], [1.443, 2.656, 12.295], [7.583, 8.795, 5.811], [6.082, 9.27, 6.276], [6.296, 1.805, 10.523], [5.684, 10.187, 12.53], [9.049, 7.685, 9.32], [2.229, 6.995, 5.326], [9.944, 10.564, 10.817], [9.071, 9.065, 6.467], [2.196, 9.582, 5.041], [0.621, 1.958, 13.488], [1.453, 8.596, 7.365], [3.56, 4.339, 5.423], [7.588, 7.608, 9.983], [3.37, 10.364, 7.251], [10.154, 8.042, 10.45], [4.518, 7.212, 8.148], [3.714, 2.834, 6.11], [7.794, 2.404, 10.686], [7.819, 3.986, 12.765], [9.151, 7.587, 13.964], [8.073, 3.932, 11.156], [3.049, 2.477, 12.549], [0.537, 0.845, 9.88], [5.339, 2.821, 11.328], [3.457, 1.497, 5.18], [0.404, 9.812, 20.609], [3.908, 2.038, 20.817], [10.515, 6.812, 14.027], [6.378, 2.931, 15.655], [5.757, 2.821, 18.865], [7.407, 0.566, 22.198], [2.094, 5.62, 18.85], [7.402, 9.812, 20.61], [5.736, 5.573, 18.748], [5.698, 8.022, 19.067], [0.54, 2.804, 16.898], [5.654, 6.972, 22.628], [7.432, 6.591, 18.574], [3.906, 0.564, 22.196], [9.405, 4.177, 17.31], [5.594, 9.358, 17.49], [2.346, 9.209, 17.114], [2.155, 8.403, 21.093], [9.156, 3.156, 21.113], [9.153, 4.53, 22.582], [2.156, 1.716, 22.633], [9.059, 9.356, 17.182], [5.655, 8.402, 21.093], [0.303, 1.377, 18.39], [2.228, 4.085, 17.437], [5.564, 4.055, 17.265], [7.382, 4.434, 14.589], [3.951, 6.618, 18.708], [3.837, 1.4, 18.527], [7.404, 5.822, 22.208], [3.904, 5.823, 22.207], [5.698, 9.466, 15.495], [9.154, 6.971, 22.628], [5.654, 9.777, 22.56], [9.273, 5.65, 18.732], [2.153, 4.53, 22.582], [5.656, 3.154, 21.114], [10.435, 0.287, 16.554], [0.572, 5.407, 16.88], [2.126, 2.82, 19.008], [0.404, 5.822, 22.206], [7.221, 7.849, 17.002], [3.903, 4.562, 20.628], [0.406, 0.566, 22.196], [4.57, 7.165, 13.892], [3.965, 7.938, 17.184], [5.558, 0.337, 18.895], [0.404, 4.564, 20.627], [5.655, 4.531, 22.582], [7.405, 4.564, 20.627], [2.153, 8.134, 18.954], [0.405, 2.041, 20.818], [9.158, 9.775, 22.561], [2.154, 6.972, 22.626], [3.891, 5.191, 17.282], [3.905, 7.286, 20.811], [0.404, 7.285, 20.81], [9.155, 8.401, 21.093], [3.925, 10.511, 17.024], [9.105, 8.121, 18.905], [2.157, 3.155, 21.113], [9.156, 1.714, 22.635], [7.405, 7.285, 20.81], [7.407, 2.04, 20.819], [3.811, 2.748, 17.044], [8.354, 0.752, 14.35], [0.442, 6.814, 18.617], [5.658, 1.715, 22.635], [2.156, 9.777, 22.562], [0.421, 8.053, 17.001], [9.04, 3.587, 15.361], [3.9, 9.811, 20.608], [2.851, 5.417, 15.002], [7.536, 4.962, 17.036], [6.459, 0.922, 15.106], [2.209, 8.532, 15.16], [6.84, 9.259, 13.26], [5.009, 7.629, 12.444], [8.71, 8.734, 15.074], [9.11, 2.801, 18.782], [1.341, 6.702, 15.379], [7.4, 1.136, 18.892], [10.002, 1.75, 15.01], [2.672, 8.508, 13.152], [7.355, 0.101, 17.073], [9.223, 0.216, 18.764], [8.259, 9.801, 13.771], [1.989, 0.326, 18.438], [7.928, 6.511, 14.127], [6.412, 7.774, 14.945], [2.387, 6.737, 12.341]]}, "run_times": ["melt and quench of 2 cells with the learned potential PET-MAD, 64 runs (163 atoms): 2,626 to 5,977 s each on 4 vCPUs (AMD EPYC, Intel Xeon).", "r²SCAN relaxation, 128 runs (163 atoms): 97 to 1,027 s each on 16 vCPUs (AMD EPYC, Intel Xeon).", "HSE06 single point, 4 runs (163 atoms): 608 to 987 s each on 16 vCPUs (AMD EPYC, Intel Xeon)."]}